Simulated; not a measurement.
{"formula": "Ba3ZnON2", "space_group": "P4/mmm", "property": "Raman spectrum", "method": {"name": "harmonic modes at Γ, from force constants, Born charges and Raman tensors by perturbation theory in r²SCAN, with Placzek's formula for a powder's areas at 532 nm and 300 K, off resonance", "program": "The DFT code, with our own scripts for the modes, their symmetries and their areas", "known_error": "In our tests on 40 insulators, half of 110 measured Raman lines were met within 1.4%, and nine in ten within 7%."}, "notes": ["Strongest means of largest area. Widths aren't calculated, and a narrow line may stand taller.", "Only a few kinds of bond are examined in naming a mode's motion, so it may also stretch others."], "caution": "Some of these results are doubtful; see the notes after them.", "structure": {"cell": {"a": 4.107, "c": 9.167}, "sites": [["Ba", "1a", 0, 0, 0], ["Ba", "2h", 0.5, 0.5, 0.2818], ["Zn", "1b", 0, 0, 0.5], ["O", "1c", 0.5, 0.5, 0], ["N", "2g", 0, 0, 0.3011]], "relaxed_in": "r²SCAN", "starting_structure": "a calculated one from the Materials Project"}, "values": {"lines_allowed_by_symmetry": 4, "strongest_line_cm-1": null, "strongest_line_percent_of_area": null, "strongest_line_efficiency_1e-9_per_cm_per_sr": null, "total_efficiency_1e-9_per_cm_per_sr": null, "lines": [{"frequency_cm-1": 63, "symmetry": "Eg", "area_percent_of_strongest": null, "kinetic_energy_and_motion": "Ba 93%"}, {"frequency_cm-1": 124, "symmetry": "Eg", "area_percent_of_strongest": null, "kinetic_energy_and_motion": "N 93%; turns ZnN₂ groups"}, {"frequency_cm-1": 131, "symmetry": "A1g", "area_percent_of_strongest": null, "kinetic_energy_and_motion": "Ba 100%"}, {"frequency_cm-1": 648, "symmetry": "A1g", "area_percent_of_strongest": null, "kinetic_energy_and_motion": "N 100%; stretches Zn–N symmetrically"}], "optical_modes_by_where_symmetry_allows_them": {"Raman": "2A1g + 2Eg", "infrared": "4A2u + 4Eu"}, "mean_electronic_permittivity": 5.84}, "ground_state": {"method": "r²SCAN", "program": "dft", "energy_above_hull_meV_per_atom": 9, "magnetic_order": "none"}, "notes_on_the_results": {"notes": ["In r²SCAN the least direct gap is only 0.67 eV, under our limit of 0.7 eV, below which a response of third order depends strongly on the gap, and may not be converged. So the lines' areas are unsettled, and nothing that rests on them counts as a value.", "By the unsettled areas, the line of largest area, at 648 cm⁻¹ and of symmetry A1g, has an efficiency of 1175 × 10⁻⁹ per cm and steradian, and 61% of the area of all the lines. Together, they have 1941 × 10⁻⁹ per cm and steradian.", "In the vibration at 648 cm⁻¹, with the largest move of an atom taken as 0.1 Å, the first-order changes of length include +0.10 Å for Zn–N (1.82 Å long) and −0.10 to −0.01 Å for Ba–N (2.76 to 2.91 Å long, and changing most at 2.76).", "For the three strongest lines by the unsettled areas, the sites with at least 15% of the kinetic energy are: N (100%) in the A1g line at 648 cm⁻¹; Ba2 (93%) in the Eg line at 63 cm⁻¹; N (93%) in the Eg line at 124 cm⁻¹. An element's sites are numbered in the structure's order.", "With a least direct gap of only 0.67 eV in r²SCAN, the Raman strengths are rough, and in our test a gap of 1.2 eV gave ZnO the wrong strongest line. They grow fast as a gap narrows, so any error in the gap shows in them, and a laser of 2.33 eV that is near the real gap, or above it, gives other strengths, by resonance.", "A separate calculation of its harmonic spectrum, by frozen waves, found no imaginary mode at its own wavevectors.", "The remaining notes are on the crystal's structure and ground state.", "At its size, the gap in r²SCAN is typically 20 to 40% too narrow, by our tests, and can be under half the real one."]}, "run_times": {"this_property": ["r²SCAN DFPT Γ-point phonons, permittivity and Born charges with their ground state (7 atoms, 256 k-points, further k-points of its own for the field's response): 50 s on 16 vCPUs (AMD EPYC).", "r²SCAN DFPT Γ-point phonons with their ground state (7 atoms, 968 k-points): 51 s on 16 vCPUs (AMD EPYC).", "r²SCAN DFPT Raman tensors and χ⁽²⁾ with their ground state (7 atoms, 108 k-points, 1,014-point k-mesh for the density and further k-points of its own for the field's response): 2.2 min on 16 vCPUs (AMD EPYC).", "Together these used 63 vCPU-minutes."]}}